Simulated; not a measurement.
{"formula": "Zr2MnIr4Si3", "space_group": "P-4m2", "property": "magnetic ground state among collinear orders", "method": {"name": "r²SCAN", "program": "dft", "known_error": "On metals of V to Ni other than oxides and halides in our tests, it told rightly whether a magnet has a net moment or is an antiferromagnet in 82 of 96, made strong magnets' net moments 14% too large on average, and gave moments to 13 of 22 that have no magnetic order. Its competing phases and elements may have used any of our builds. Put on one zero, their energies agreed within 0.13 meV per atom in nine of ten, but about one magnetic run in fifty ended in another state."}, "notes": ["The moments are spins alone, and a site's is that within a sphere whose radius is about 0.4 of its atom's shortest bond.", "The values with spin–orbit coupling rest on a further run, with no atom moved and the spins started along c. All the others leave it out.", "Plain r²SCAN's moments in the antiferromagnetic metals that we tested were about right where the measured ones are large, but 1 to 2 μB too high where those are about 2 μB or less. Plain r²SCAN also gives moments, small or large, to many metals that have no magnetic order."], "caution": "Some of these results are doubtful; see the notes after them.", "values": {"magnetic_order": "antiferromagnetic", "kind_of_order_is_decided_in_this_method": true, "net_moment_μB_per_formula_unit": 0.0, "site_moments_μB": {"Mn": [3.04, -3.04]}, "with_spin_orbit": {"sizes_of_spin_moments_μB": {"Mn": 3.04}}, "without_it_on_the_same_k_points": {"sizes_of_spin_moments_μB": {"Mn": 3.05}}, "list_of_orders": [{"order": "the ground state's order (spins opposed in all of the Mn–Mn pairs at 3.98 Å and all at 10.00 Å)", "energy_meV_per_magnetic_atom": -255}, {"order": "spins opposed in all of the Mn–Mn pairs at 3.98 Å and none at 10.00 Å", "energy_meV_per_magnetic_atom": -235}, {"order": "spins opposed in half of the Mn–Mn pairs at 3.98 Å and all at 10.00 Å", "energy_meV_per_magnetic_atom": -120}, {"order": "spins opposed in half of the Mn–Mn pairs at 3.98 Å and none at 10.00 Å", "energy_meV_per_magnetic_atom": -117}, {"order": "parallel spins", "energy_meV_per_magnetic_atom": 0}]}, "structure": {"cell": {"a": 4.006, "c": 9.878}, "sites": [["Zr", "2g", 0, 0.5, 0.2514], ["Mn", "1a", 0, 0, 0], ["Ir", "1c", 0.5, 0.5, 0.5], ["Ir", "1d", 0, 0, 0.5], ["Ir", "2g", 0, 0.5, 0.8636], ["Si", "1b", 0.5, 0.5, 0], ["Si", "2g", 0, 0.5, 0.6327]], "relaxed_in": "r²SCAN", "starting_structure": "a calculated one from the Alexandria database"}, "ground_state": {"method": "r²SCAN", "program": "dft", "energy_above_hull_meV_per_atom": 78}, "notes_on_the_results": {"notes": ["By their coarse meshes of k-points, the list's energies can be several meV off.", "Spins are opposed in all of the Mn–Mn pairs at 4.01 Å and in none at 5.67 Å. The spins form alternating (111) layers, 2.7 Å apart.", "This is the lowest state found from seven collinear starts. The list's distances and energies, per Mn, are from rougher runs with fewer k-points, on the structure relaxed from parallel spins. With the two compared states relaxed and with the full k-points, this state lies 265 meV per Mn below parallel spins. The list leaves out further states, from +3.5 up."]}}